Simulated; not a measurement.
{"formula": "Ba3P2S8", "space_group": "P-3m1", "property": "surface energy and band edges", "of": {"face": "(1 0 -1 1)", "termination": "2 S, with Ba at 0.26 Å beneath it as cut"}, "method": {"name": "r²SCAN+rVV10 on a slab, with HSE06 for the band edges that are marked so", "program": "dft", "known_error": "In our tests on ten faces, ionisation energies were on average 0.4 eV off in HSE06 and 0.8 in r²SCAN, and up to 1.1 and 1.7 too low (MgO), and seven faces' affinities 0.3 and 0.4 eV off on average, and up to 0.9 and 1.2; the surface energy is untested."}, "notes": ["The slab is bare and stoichiometric. A learned potential (PET-OMat) chose its cut and starting positions, from which r²SCAN+rVV10 relaxed it, with its middle held. A reconstruction may have been missed.", "The remaining notes are on the crystal's structure and ground state.", "The gap in r²SCAN+rVV10 is typically 20 to 30% too narrow, by our tests."], "caution": "Some of these results are doubtful; see the notes after them.", "structure": {"cell": {"a": 6.623, "c": 8.668}, "sites": [["Ba", "1a", 0, 0, 0], ["Ba", "2d", "1/3", "2/3", 0.3688], ["P", "2d", "1/3", "2/3", 0.7828], ["S", "2d", "1/3", "2/3", 0.0149], ["S", "6i", 0.1689, 0.8311, 0.692]], "relaxed_in": "r²SCAN+rVV10", "starting_structure": "a calculated one from the Materials Project", "slab": {"atoms": 65, "thickness_A": 23.9, "surface_cell": {"a": 6.62, "b": 10.91, "gamma": 72.3}}}, "values": {"surface_energy_J_per_m2": 0.39, "ionisation_energy_eV": 5.51, "electron_affinity_eV": 3.23, "ionisation_energy_hse06_eV": 5.92, "electron_affinity_hse06_eV": 2.93, "gap_at_face_eV": 2.28, "tensile_surface_stress_averaged_over_directions_N_per_m": 0.6, "outer_atoms_move_out_from_slab_middle_A": {"S": 0.05}}, "ground_state": {"method": "r²SCAN+rVV10", "program": "dft", "energy_above_hull_meV_per_atom": 0, "magnetic_order": "none"}, "notes_on_the_results": {"notes": ["Relaxed in a learned potential, the crystal itself gains a little by distorting, which may have lowered this surface energy by up to 0.03 J/m².", "The cut breaks 11.6 Ba–S (3.07 to 3.35 Å) bonds per nm², besides 2.9 Ba–S (3.83 Å) contacts, for the two new faces together."]}, "run_times": {"this_property": ["The learned potential PET-OMat, first guess at the structure, which DFT may not use (13 atoms): 8 s on 4 vCPUs (Intel Xeon).", "The learned potential PET-OMat, screening and relaxations of candidate slabs, 3 runs (at most 128 atoms): from 42 s (1 face) to 6.7 min (12 faces) on 16 vCPUs (AMD EPYC), summing to 8.7 min.", "r²SCAN+rVV10 relaxation in a fixed cell, 6 runs (cell with vacuum): from 14 s (26 atoms, 9 k-points, 6 steps) to 61 s (78 atoms, 4 k-points, 6 steps) on 16 vCPUs (AMD EPYC), summing to 3.1 min.", "r²SCAN+rVV10 single point, 8 runs: from 10 s (39 atoms, 16 k-points, cell with vacuum) to 37 s (78 atoms, 6 k-points, cell with vacuum) on 16 vCPUs (AMD EPYC), summing to 2.8 min.", "r²SCAN+rVV10 single point, 4 runs: from 8 s (13 atoms, 48 k-points) to 24 s (26 atoms, 16 k-points, cell with vacuum) on 4 vCPUs (AMD EPYC), summing to 63 s.", "r²SCAN+rVV10 single point with band energies, 3 runs (cell with vacuum): from 17 s (39 atoms, 16 k-points, bands at 7 k-points) to 90 s (78 atoms, 6 k-points, bands at 17 k-points) on 16 vCPUs (AMD EPYC), summing to 2.9 min.", "r²SCAN+rVV10 single point with band energies (13 atoms, 36 k-points, bands at 1 k-point): 9 s on 4 vCPUs (AMD EPYC).", "HSE06 single point with band energies (13 atoms, 36 k-points, bands at 2 k-points): 20 s on 16 vCPUs (AMD EPYC).", "HSE06 single point, 3 runs (cell with vacuum): from 83 s (26 atoms, 4 k-points) to 10 min (52 atoms, 2 k-points) on 16 vCPUs (AMD EPYC), summing to 21 min.", "Together these used 11 vCPU-hours.", "These runs were for 3 cuts of its faces together."]}}